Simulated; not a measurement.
{"formula": "SrIrSn2Ge", "space_group": "I4mm", "property": "optical response and colour of a metal", "method": {"name": "r²SCAN", "program": "dft", "known_error": "In our tests on 21 metals, its reflectance near 633 nm missed the measured one by 4 percentage points in the median, but by 19 to 28 in copper, TiN and AuAl₂, and in an earlier test by 38 in VN."}, "notes": ["The spectrum is that of independent particles, without local fields or spin–orbit coupling. The free electrons' damping isn't calculated, but taken as 0.1 eV. The transitions between bands are smeared by 0.1 eV, and their lifetimes, which would smooth peaks and dips, are left out.", "A reflectance is a flat surface's at normal incidence, and the colour is that of its mirror reflection in daylight. They and ε are means over polarisations. The film is free-standing and has that mean ε, and the sunlight is AM1.5G. The sphere is far smaller than the wavelength, and a value for a range is a mean over photon energy. The dip is the lowest clear local minimum from 390 to 750 nm, and its place is only rough.", "The lowest plasmon is taken as the first energy at which ε₁ rises through zero with an ε₂ under 2, or under 5 if that zero is sharp. The strongest peak of energy loss can lie far higher. Over 8 eV ε₁ often grazes zero, so the plasmon can be many eV wide, and another zero could have counted. Its energy hasn't been tested against measurement."], "structure": {"cell": {"a": 4.714, "c": 10.757}, "sites": [["Sr", "2a", 0, 0, 0], ["Ir", "2a", 0, 0, 0.3542], ["Sn", "4b", 0, 0.5, 0.2436], ["Ge", "2a", 0, 0, 0.5735]], "relaxed_in": "r²SCAN", "starting_structure": "a calculated one from the Open Quantum Materials Database"}, "values": {"unscreened_plasma_energy_of_free_electrons_eV": 3.83, "least_unscreened_plasma_energy_over_polarisations_eV": 3.45, "polarisation_of_plasmon_and_onset": "along c", "lowest_plasmon_eV": 13.98, "interband_onset_eV": null, "reflectance_percent": {"450 nm": 53, "550 nm": 50, "633 nm": 56, "650 nm": 56}, "permittivity_at_633_nm": {"ε1": -1.7, "ε2": 18}, "dip_in_reflectance": {"wavelength_nm": 500, "reflectance_percent": 49}, "interband_ε2": {"0.5 eV": 35, "0.75 eV": 29, "1 eV": 31, "1.25 eV": 39, "1.5 eV": 28, "2 eV": 17, "3 eV": 13, "5 eV": 8.3}, "plasmonic_quality_−ε1/ε2_at_633_nm": 0.1, "colour_CIELAB": {"L*": 77, "a*": 4, "b*": -1, "C*": 4}, "sunlight_absorbed_by_an_opaque_piece_percent": 43, "daylight_through_a_10_nm_film_percent": 27, "width_of_hyperbolic_range_eV": 0.0, "absorption_of_a_small_sphere_in_water_um2_per_um3": {"400 to 700 nm": 17, "700 to 1350 nm": 4.9}, "mean_interband_ε2_from_800_to_2500_nm": 33}, "ground_state": {"method": "r²SCAN", "program": "dft", "energy_above_hull_meV_per_atom": 9, "magnetic_order": "none"}, "notes_on_the_results": {"notes": ["The free electrons' plasma energy is 3.83 eV (3.5 across c and 4.5 along c). The plasmon is given for light polarised along c, where the crystal conducts best. That polarisation's ε₁ first rises through zero at 1.51 eV, but with an ε₂ of 16 that is too damped to count as a plasmon. The lowest zero that is sharp, or has little loss, is the plasmon at 13.98 eV.", "Up to 8 eV, the mean ε₂ of the transitions between bands has local peaks of 40 at 1.3 eV and 11 at 4.0 eV. For light polarised along c, the ε₂ of the transitions between bands is already over 1 at 0.3 eV, the lowest energy that is looked at, so no onset is given. A clear window, in which it stays under 1 just above the plasmon, is looked for only where the plasmon lies under 5 eV.", "At 633 nm, by axis, ε is −5.6 + 17i across c and 6.0 + 20i along c. Depending on the polarisation, it reflects 58% across c and 50% along c, a contrast of 8 points.", "The absorption of a small sphere of it in water has no strong, clear peak between 0.5 and 5 eV, but rises to 62 μm² per μm³ by 5 eV. The sphere's plasmon needs ε₁ near −3.5 and a small ε₂.", "From 1.52 eV to 2.34 eV, ε₁ is negative for one polarisation and positive for another, and that is the widest of several such stretches. But to count as hyperbolic it has to be larger in size than ε₂ in both, and no such range is 0.05 eV wide. Within that stretch it comes nearest at 1.75 eV, where ε is −7.4 + 19i across c and 6.6 + 17i along c."]}, "run_times": {"this_property": ["r²SCAN single point with independent-particle optics (5 atoms, 512 k-points, 80 bands, k·p interpolation between the k-points): 63 s on 4 vCPUs (AMD EPYC)."]}}